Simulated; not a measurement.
{"formula": "Cs2UO2Cl4", "space_group": "C2/m", "property": "refractive index and optical absorption", "method": {"name": "r²SCAN with spin–orbit coupling, by independent particles, with the shift that would give HSE06's gap without the coupling, and without excitons, local fields or phonons", "program": "dft", "known_error": "In our tests it missed 15 measured gaps of compounds of Tl, Pb or Bi by 0.4 eV on average, mostly too low, and eight refractive indices were 4% too high."}, "notes": ["Each transition is smeared by 0.1 eV, which limits how well an onset is placed.", "The onsets share the error of HSE06's gap.", "The remaining notes are on the crystal's structure and ground state.", "Where empty 5f levels set the gap, that in r²SCAN+rVV10 can be far narrower than a hybrid functional's, and we haven't tested it against measurement.", "With spin–orbit coupling a gap in r²SCAN+rVV10 is usually too narrow, so it needn't be nearer the real one than the gap without."], "caution": "Some of these results are doubtful; see the notes after them.", "values": {"refractive_index_at_long_wavelengths": 1.72, "electronic_permittivity": 2.95, "refractive_index_at_589_nm": 1.75, "refractive_index_at_589_nm_by_polarisation": {"at 45° from c": 1.73, "at 33° from a": 1.75, "along b": 1.76}, "birefringence_at_long_wavelengths": 0.022, "birefringence_at_589_nm": 0.038, "abbe_number": 34, "onset_of_direct_absorption_at_1_per_μm_eV": 4.11, "onset_above_band_gap_eV": 0.19, "onset_of_direct_absorption_at_10_per_μm_eV": 4.37, "direct_absorption_at_589_nm_per_μm": 0, "efficiency_of_an_ideal_solar_cell_0.5_μm_thick_by_direct_absorption_percent": 0.0}, "measured": ["Measured: refractive index 1.695 (at 589 nm, greatest principal value).", "Measured: refractive index 1.674 (at 589 nm, middle principal value).", "Measured: refractive index 1.614 (at 589 nm, least principal value).", "Measured: refractive index 1.687 (at 589 nm, greatest principal value)."], "structure": {"cell": {"a": 11.818, "b": 7.581, "c": 5.805, "beta": 101.41}, "sites": [["Cs", "4i", 0.3331, 0, 0.6756], ["U", "2a", 0, 0, 0], ["O", "4i", 0.1206, 0, 0.2394], ["Cl", "8j", 0.1009, 0.2543, 0.7945]], "relaxed_in": "r²SCAN+rVV10", "starting_structure": "a measured one from the Crystallography Open Database"}, "ground_state": {"method": "r²SCAN+rVV10", "program": "dft", "energy_above_hull_meV_per_atom": 0, "magnetic_order": "none"}, "notes_on_the_results": {"notes": ["Every transition is moved up by 1.62 eV, which without the coupling would make the least direct gap 4.19 eV, as in HSE06. The coupling narrows r²SCAN's least direct gap by 0.27 eV, to 2.31 eV, which the shift makes 3.93 eV. It narrows r²SCAN's band gap by 0.26 eV, and the same change turns the 4.17 eV in HSE06 into 3.91 eV.", "Some polarisation reaches 1 per μm at 4.07 eV, and at 5.29 eV all of them do, a spread of 1.22 eV. The first polarisation lies along b and the last at 51° from c, 90° apart.", "Up to 11 eV, the mean ε₂, smoothed, has 5 peaks, of which the lowest in energy and the most prominent are 0.88 at 4.5 eV, 1.1 at 5.3 eV, 1.8 at 8.4 eV and 2.6 at 9.5 eV.", "Without the coupling, by the same functional and shift, absorption would reach 1 per μm at 4.30 eV, which is 0.13 eV above its band gap of 4.17 eV; the spread between polarisations would be 1.14 eV; the index at 589 nm would be 1.75; the Abbe number would be 34.0; a film's efficiency would be 0.0%.", "With an empty 5f shell, the real absorption can begin far under HSE06's gap. UO₃'s begins about 1 eV under it (Wei et al., Chem. Sci. 16, 6744, 2025), and uranyl salts absorb from 2.5 eV (Skrodzki et al., Sci. Rep. 8, 11629, 2018), though our HSE06 gives UO₂F₂ a gap of 5.0 eV. r²SCAN misplaces the f levels of uranium, so the transitions from or to them are unreliable.", "A uranyl group also absorbs light from about 2.5 eV (Skrodzki et al., 2018, Sci. Rep. 8, 11629), by an excitation within the group, which a band gap leaves out."]}, "run_times": {"this_property": ["r²SCAN single point, 2 runs (9 atoms): 7 s (36 k-points) and 21 s (180 k-points) on 4 vCPUs (AMD EPYC).", "r²SCAN single point with band energies, 2 runs (9 atoms, 36 k-points): 22 s (bands at 84 k-points) and 27 s (bands at 26 k-points) on 4 vCPUs.", "HSE06 single point with band energies (9 atoms, 36 k-points, bands at 5 k-points): 80 s on 16 vCPUs (AMD EPYC).", "r²SCAN+SOC single point with band energies (9 atoms, 36 k-points, with a search for the band edges over many further k-points): 2.0 min on 16 vCPUs (AMD EPYC).", "r²SCAN+SOC single point with independent-particle optics (9 atoms, 60 k-points, 1,620-point k-mesh for the optics, 116 empty bands): 37 min on 16 vCPUs (AMD EPYC).", "r²SCAN single point with independent-particle optics (9 atoms, 60 k-points, 1,620-point k-mesh for the optics, 58 empty bands): 99 s on 16 vCPUs (AMD EPYC).", "r²SCAN single point with independent-particle optics (9 atoms, 64 k-points, 58 empty bands): 4.2 min on 4 vCPUs (AMD EPYC).", "Together these used 12 vCPU-hours."]}}